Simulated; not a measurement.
{"formula": "Cs4LaI7", "space_group": "C2/m", "property": "Bader charges", "method": {"name": "r²SCAN+rVV10, with Bader's analysis of the density", "program": "our DFT code", "known_error": "In our tests on over 100 crystals, our DFT code's and VASP's mean charges of an element differed by 0.01 e in the median, and by about 0.3 e at most, in perchlorates, where our DFT code's match a calculation with all the electrons."}, "notes": ["Sites are numbered by element in the order of the structure's list, and are given only where an element's atoms differ by 0.05 e or more.", "A Bader charge is not an oxidation state: in a salt it's usually smaller, and in an alloy it also counts how the atoms share the space.", "Our own script averages the atoms' charges, and gives any maximum of the density on a bond between two like atoms of a non-metal or metalloid to those atoms.", "The values leave out spin–orbit coupling.", "The remaining notes are on the crystal's structure and ground state.", "The gap of a halide in r²SCAN+rVV10 is typically 25 to 35% too narrow, by our tests.", "With spin–orbit coupling a gap in r²SCAN+rVV10 is usually too narrow, so it needn't be nearer the real one than the gap without."], "caution": "The crystal's structure or ground state is in some doubt; see the notes after the results.", "structure": {"cell": {"a": 18.94, "b": 6.355, "c": 12.741, "beta": 123.29}, "sites": [["Cs", "4i", 0.2699, 0, 0.6664], ["Cs", "4i", 0.4271, 0, 0.2351], ["La", "2a", 0, 0, 0], ["I", "2b", 0, 0.5, 0], ["I", "4i", 0.0807, 0, 0.288], ["I", "4i", 0.1764, 0, 1.0313], ["I", "4i", 0.3585, 0, 0.4564]], "relaxed_in": "r²SCAN+rVV10", "starting_structure": "a calculated one from the Alexandria database"}, "values": {"mean_charges_e": {"Cs": 0.83, "La": 1.86, "I": -0.74}, "charges_of_unlike_sites_e": {"I1": -0.71, "I2": -0.71, "I3": -0.73, "I4": -0.81}, "mean_basin_volumes_Å3": {"Cs": 41.5, "La": 22.6, "I": 56.4}}, "ground_state": {"method": "r²SCAN+rVV10", "program": "our DFT code", "energy_above_hull_meV_per_atom": 68, "magnetic_order": "none"}, "notes_on_the_results": {"notes": ["The basins leave out 9% of the cell, where the density is under 0.001 electrons per bohr³.", "The remaining notes are on the crystal's structure and ground state.", "The crystal's relaxation moved far from the starting structure."]}, "run_times": {"this_property": ["Our DFT code, r²SCAN+rVV10 single point with Bader charges (12 atoms, 60 k-points): 29 s on 16 vCPUs (Intel Xeon)."]}}